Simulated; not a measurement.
{"material": "CaGe on β-Ga₂O₃(100)", "family": "contacts to zinc oxide and gallium oxide", "design": {"semiconductor": "beta-Ga2O3", "face": "(100)", "contact": "CaGe"}, "name": "CaGe on β-Ga₂O₃(100)", "semiconductor": "beta-Ga2O3", "semiconductor_face": "(100)", "contact": "CaGe", "contact_structure": "CrB type", "contact_space_group": "Cmcm", "spin": "none, so any magnetic order is left out", "terminating_element": null, "segregated_element": null, "method": "Periodic cells of alternating semiconductor and contact, each with two interfaces and its own orientation of the contact, which takes the strain. The learned potential PET-MAD chose each cell's endings and arrangement. The DFT code then relaxed all but the semiconductor's middle in r²SCAN (PAW, 480 eV). A barrier joins r²SCAN's Fermi level to the bulk's HSE06 band edges through the electrostatic potential in that middle. It and the interface energy are means of the cell's two interfaces. The interface energy is against the bulk semiconductor and the strained contact, whose strain energy is the learned potential's, at the chemical potentials given, which are in the middle of any range that is left free, and against the pure element for any added atoms. That with no reservoir has each cell at the potentials that favour it least, of those that the two crystals allow. A relaxation has settled once its forces are under 0.12 eV/Å and the next step promises under 0.03 eV, or once they are under 0.35 eV/Å and two steps have gained under 0.03 eV.", "check_against_measurements": {"summary": "This method failed its comparison with measurements on such contacts. Against published electron barriers of 28 contacts on ZnO and β-Ga₂O₃, it was 0.57 eV off (root mean square), and 0.28 eV too low on average. The difference between two contacts was 0.75 eV off, which is worse than the 0.25 eV of predicting none, as it makes barriers vary with the metal far more than measured ones do. Compounds and interface energies are unchecked. That comparison came before the search was made to favour stoichiometric faces, and a rerun of most of its cases was still worse than predicting none. The calculated gaps of ZnO and β-Ga₂O₃ are only 2.50 and 4.19 eV, against a measured 3.35 (as quoted in Allen's thesis, University of Canterbury, 2008) and 4.88 (as quoted by Mock et al., Physical Review B 96, 245205, 2017), so hole barriers are probably too low. So these values are this method's, and aren't known to be a real contact's.", "properties": {}}, "notes": ["every interface is clean and at 0 K; the search lets the outer 3 to 4 Å of each crystal mix, which for a reactive metal can take up most or all of the contact, as that may be only 11 Å thick", "the search is short and can miss the lowest arrangement, and the barriers have no image lowering or band bending", "the k-mesh is shifted to leave out the zone's centre, so states at a band's very edge aren't sampled; a negative barrier means that the Fermi level lies in the band, and its size is rough", "in choosing the cells, any more or less O than a stoichiometric face has was priced at whichever end of the semiconductor's range of chemical potentials favours it least"], "caution": "Some of these results are doubtful; see the notes after them.", "electron_barrier_eV": 0.02, "hole_barrier_eV": 4.16, "hse06_band_gap_eV": 4.19, "interface_energy_J_per_m2": -2.67, "interface_energy_with_no_reservoir_J_per_m2": -0.6, "values_are": "means over the cells", "cells_without_a_result": 0, "barrier_standard_error_eV": 0.16, "barrier_standard_error_is": "from the 0.27 eV by which such a contact's cells usually scatter", "chemical_potentials_against_the_elements_eV": {"Ga": -2.61, "O": -1.74, "Ca": -0.76, "Ge": -0.76}, "cells": [{"contact_face": "(110)", "contact_strains_percent": [3.8, -3.4], "area_angstrom2": 70.6, "formula": "Ca27Ga71Ge18O112", "electron_barrier_eV": -0.01, "hole_barrier_eV": 4.2, "interface_energy_J_per_m2": -2.47, "rough_electron_barriers_at_the_semiconductors_upper_and_lower_faces_from_the_field_in_its_middle_eV": [-0.19, 0.16], "k_mesh": [4, 2, 1], "largest_force_eV_per_angstrom": 0.068, "relaxation_settled": true, "thickest_mixed_layer_angstrom": 3.6, "contact_atoms": 45, "contact_atoms_over_3.6_angstrom_from_the_semiconductors": 19, "structure_from_the_learned_potential": {"lattice_angstrom": [[6.077, 0.0, 0.0], [0.0, 11.616, 0.0], [-1.471, -0.69, 43.487]], "species": ["Ge", "Ge", "Ge", "Ge", "Ge", "Ge", "Ca", "Ca", "Ca", "Ga", "Ca", "Ga", "O", "O", "O", "O", "Ga", "Ga", "O", "Ca", "Ca", "Ca", "O", "O", "O", "Ca", "O", "O", "O", "O", "Ga", "O", "O", "O", "Ga", "Ga", "O", "Ga", "Ga", "Ga", "Ga", "Ga", "O", "O", "O", "O", "O", "O", "O", "O", "Ga", "Ga", "Ga", "Ga", "Ga", "Ga", "Ga", "Ga", "O", "O", "O", "O", "O", "O", "O", "O", "O", "O", "O", "O", "O", "O", "O", "O", "Ga", "Ga", "Ga", "Ga", "Ga", "Ga", "Ga", "Ga", "O", "O", "O", "O", "O", "O", "O", "O", "Ga", "Ga", "Ga", "Ga", "Ga", "Ga", "Ga", "Ga", "O", "O", "O", "O", "O", "O", "O", "O", "O", "O", "O", "O", "O", "O", "O", "O", "Ga", "Ga", "Ga", "Ga", "Ga", "Ga", "Ga", "Ga", "O", "O", "O", "O", "O", "O", "O", "O", "Ga", "Ga", "Ga", "Ga", "Ga", "Ga", "Ga", "Ga", "O", "O", "O", "O", "O", "O", "O", "O", "O", "O", "O", "O", "O", "O", "O", "O", "Ga", "Ga", "Ga", "Ga", "Ga", "Ga", "Ga", "Ga", "O", "O", "O", "O", "O", "O", "O", "O", "Ga", "Ga", "Ga", "Ga", "Ga", "O", "O", "Ga", "Ga", "O", "Ga", "O", "O", "O", "O", "O", "O", "Ga", "O", "Ga", "O", "Ca", "O", "Ca", "O", "Ca", "O", "O", "O", "Ca", "Ca", "Ca", "Ca", "Ge", "Ge", "Ge", "Ga", "Ge", "Ge", "Ge", "Ca", "Ca", "Ca", "Ca", "Ca", "Ca", "Ge", "Ge", "Ge", "Ge", "Ge", "Ge", "Ca", "Ca", "Ca", "Ca", "Ca", "Ca"], "cartesian_positions_angstrom": [[1.224, 8.922, -18.491], [1.336, 5.045, -18.427], [1.246, 1.136, -18.347], [5.801, 3.136, -18.154], [5.739, 6.965, -17.984], [5.692, 10.842, -17.85], [2.912, 3.065, -16.657], [2.58, 10.803, -16.37], [2.632, 6.828, -16.276], [5.993, 8.845, -16.142], [5.64, 4.993, -15.628], [0.364, 2.111, -15.302], [4.598, 2.792, -15.221], [3.738, 5.668, -14.767], [3.058, 0.116, -14.398], [0.876, 6.323, -14.244], [1.45, 8.263, -14.021], [4.05, 1.638, -13.88], [5.739, 0.798, -13.898], [4.59, 10.27, -13.495], [2.268, 4.754, -13.285], [4.856, 6.993, -13.268], [3.064, 8.561, -13.063], [0.078, 8.819, -12.892], [2.855, 2.558, -12.855], [1.509, 0.375, -12.775], [4.549, 10.101, -11.122], [1.466, 4.239, -11.086], [4.562, 4.225, -11.092], [1.563, 10.202, -11.06], [3.03, 8.692, -11.006], [4.579, 7.361, -11.043], [1.532, 7.404, -11.022], [4.635, 1.602, -11.025], [0.07, 8.763, -10.943], [3.051, 2.819, -10.898], [1.43, 1.582, -10.855], [6.051, 2.941, -10.674], [4.572, 0.003, -10.04], [1.503, 5.841, -10.025], [4.548, 5.79, -10.022], [1.522, -0.024, -9.812], [3.027, 5.816, -9.02], [3.054, 8.733, -9.026], [6.066, 5.811, -9.01], [0.013, 8.739, -9.008], [3.103, 0.079, -8.957], [3.038, 2.909, -8.948], [6.025, 0.031, -8.938], [6.062, 2.928, -8.822], [1.542, 8.714, -7.939], [4.564, 8.727, -7.938], [1.546, 2.925, -7.823], [4.515, 2.92, -7.809], [3.035, 5.763, -7.041], [6.07, 5.744, -7.04], [3.059, 11.524, -7.006], [6.067, 11.516, -7.003], [1.532, 10.331, -7.066], [4.54, 4.543, -6.984], [1.526, 4.544, -6.989], [4.56, 10.298, -6.985], [4.559, 7.156, -6.937], [1.521, 7.155, -6.934], [1.53, 1.326, -6.896], [4.55, 1.33, -6.867], [-0.0, 5.964, -5.072], [0.008, 0.146, -5.064], [3.037, 5.969, -5.065], [3.034, 0.146, -5.058], [0.0, 8.578, -4.931], [0.0, 2.77, -4.931], [3.038, 8.578, -4.931], [3.038, 2.77, -4.931], [1.519, 7.369, -4.864], [1.519, 1.561, -4.864], [4.557, 7.369, -4.864], [4.557, 1.561, -4.864], [0.0, 4.38, -4.054], [0.0, 10.188, -4.054], [3.038, 4.38, -4.054], [3.038, 10.188, -4.054], [1.519, 4.423, -3.02], [1.519, 10.231, -3.02], [4.557, 4.423, -3.02], [4.557, 10.231, -3.02], [1.519, 7.234, -2.931], [1.519, 1.426, -2.931], [4.557, 7.234, -2.931], [4.557, 1.426, -2.931], [3.038, 7.276, -1.897], [3.038, 1.469, -1.897], [0.0, 7.276, -1.897], [0.0, 1.469, -1.897], [1.519, 4.288, -1.087], [1.519, 10.096, -1.087], [4.557, 4.288, -1.087], [4.557, 10.096, -1.087], [3.038, 3.079, -1.02], [3.038, 8.886, -1.02], [0.0, 3.079, -1.02], [0.0, 8.886, -1.02], [3.038, 5.69, -0.913], [3.038, 11.498, -0.913], [0.0, 5.69, -0.913], [0.0, 11.498, -0.913], [1.519, 4.504, 0.913], [1.519, 10.312, 0.913], [4.557, 4.504, 0.913], [4.557, 10.312, 0.913], [1.519, 7.116, 1.02], [1.519, 1.308, 1.02], [4.557, 7.116, 1.02], [4.557, 1.308, 1.02], [3.038, 5.907, 1.087], [3.038, 0.099, 1.087], [0.0, 5.907, 1.087], [0.0, 0.099, 1.087], [1.519, 2.918, 1.897], [1.519, 8.726, 1.897], [4.557, 2.918, 1.897], [4.557, 8.726, 1.897], [3.038, 2.961, 2.931], [3.038, 8.769, 2.931], [0.0, 2.961, 2.931], [0.0, 8.769, 2.931], [3.038, 5.772, 3.02], [3.038, 11.58, 3.02], [0.0, 5.772, 3.02], [0.0, 11.58, 3.02], [4.557, 5.814, 4.054], [4.557, 0.006, 4.054], [1.519, 5.814, 4.054], [1.519, 0.006, 4.054], [3.038, 2.826, 4.864], [3.038, 8.634, 4.864], [0.0, 2.826, 4.864], [0.0, 8.634, 4.864], [4.557, 1.616, 4.931], [4.557, 7.424, 4.931], [1.519, 1.616, 4.931], [1.519, 7.424, 4.931], [4.555, 4.232, 5.071], [4.558, 10.052, 5.084], [1.52, 4.226, 5.063], [1.521, 10.054, 5.074], [0.019, 8.868, 6.885], [3.018, 8.865, 6.894], [0.006, 3.029, 6.915], [3.034, 3.029, 6.927], [3.016, 5.632, 6.999], [0.01, 5.636, 6.993], [3.04, 11.473, 7.076], [0.01, 11.474, 7.08], [4.554, 4.434, 7.026], [1.512, 4.41, 7.029], [4.562, 10.276, 7.046], [1.522, 10.273, 7.044], [2.989, 7.26, 7.796], [0.039, 7.267, 7.788], [3.052, 1.468, 7.942], [0.017, 1.477, 7.938], [4.555, 7.31, 8.77], [1.51, 7.291, 8.946], [1.532, 1.51, 9.024], [4.558, 4.307, 8.975], [4.576, 1.502, 9.006], [4.566, 10.105, 9.01], [1.495, 4.334, 9.015], [1.516, 10.1, 9.042], [6.052, 4.398, 10.01], [3.035, 4.237, 9.973], [6.072, 10.272, 10.028], [3.049, 10.123, 10.02], [4.552, 7.267, 10.595], [5.966, 6.001, 10.939], [3.114, 5.9, 10.902], [1.525, 7.136, 10.864], [1.56, 1.431, 10.982], [0.001, 0.209, 11.008], [4.576, 1.472, 10.969], [3.073, 2.745, 11.061], [3.08, 0.084, 11.039], [-0.03, 2.898, 11.15], [3.118, 8.52, 11.025], [5.959, 8.642, 11.066], [1.478, 7.177, 12.773], [0.125, 2.939, 13.088], [1.452, 1.481, 13.027], [6.078, 8.765, 12.963], [4.712, 1.557, 13.125], [3.403, 5.483, 13.082], [1.582, 4.16, 13.323], [3.093, 11.475, 13.268], [1.335, 10.022, 13.298], [2.964, 8.57, 13.434], [4.954, 4.112, 14.165], [4.889, 7.312, 13.66], [4.73, 9.937, 13.863], [2.996, 2.697, 14.274], [0.09, 0.047, 14.222], [0.464, 5.838, 14.201], [5.029, 8.477, 15.698], [2.09, 4.371, 16.718], [2.201, 0.465, 16.526], [2.001, 8.201, 16.513], [5.129, 4.152, 16.254], [0.647, 2.343, 17.198], [0.679, 10.23, 17.298], [0.478, 6.271, 17.325], [3.666, 10.211, 18.458], [3.743, 2.389, 18.396], [3.665, 6.246, 18.422], [0.906, 0.475, 19.609], [0.891, 4.321, 19.628], [0.876, 8.249, 19.589], [3.998, 0.476, 20.837], [3.995, 4.335, 20.823], [3.99, 8.228, 20.808], [2.433, 10.153, 21.458], [2.436, 2.403, 21.397], [2.427, 6.296, 21.408], [5.532, 10.161, 22.653], [5.584, 2.402, 22.616], [5.54, 6.278, 22.624], [2.719, 0.466, 23.797], [2.716, 4.356, 23.753], [2.685, 8.215, 23.813]]}, "structure_relaxed_in_r2scan": {"lattice_angstrom": [[6.077, 0.0, 0.0], [0.0, 11.616, 0.0], [-1.536, -0.75, 43.608]], "species": ["Ge", "Ge", "Ge", "Ge", "Ge", "Ge", "Ca", "Ca", "Ca", "Ga", "Ca", "Ga", "O", "O", "O", "O", "Ga", "Ga", "O", "Ca", "Ca", "Ca", "O", "O", "O", "Ca", "O", "O", "O", "O", "Ga", "O", "O", "O", "Ga", "Ga", "O", "Ga", "Ga", "Ga", "Ga", "Ga", "O", "O", "O", "O", "O", "O", "O", "O", "Ga", "Ga", "Ga", "Ga", "Ga", "Ga", "Ga", "Ga", "O", "O", "O", "O", "O", "O", "O", "O", "O", "O", "O", "O", "O", "O", "O", "O", "Ga", "Ga", "Ga", "Ga", "Ga", "Ga", "Ga", "Ga", "O", "O", "O", "O", "O", "O", "O", "O", "Ga", "Ga", "Ga", "Ga", "Ga", "Ga", "Ga", "Ga", "O", "O", "O", "O", "O", "O", "O", "O", "O", "O", "O", "O", "O", "O", "O", "O", "Ga", "Ga", "Ga", "Ga", "Ga", "Ga", "Ga", "Ga", "O", "O", "O", "O", "O", "O", "O", "O", "Ga", "Ga", "Ga", "Ga", "Ga", "Ga", "Ga", "Ga", "O", "O", "O", "O", "O", "O", "O", "O", "O", "O", "O", "O", "O", "O", "O", "O", "Ga", "Ga", "Ga", "Ga", "Ga", "Ga", "Ga", "Ga", "O", "O", "O", "O", "O", "O", "O", "O", "Ga", "Ga", "Ga", "Ga", "Ga", "O", "O", "Ga", "Ga", "O", "Ga", "O", "O", "O", "O", "O", "O", "Ga", "O", "Ga", "O", "Ca", "O", "Ca", "O", "Ca", "O", "O", "O", "Ca", "Ca", "Ca", "Ca", "Ge", "Ge", "Ge", "Ga", "Ge", "Ge", "Ge", "Ca", "Ca", "Ca", "Ca", "Ca", "Ca", "Ge", "Ge", "Ge", "Ge", "Ge", "Ge", "Ca", "Ca", "Ca", "Ca", "Ca", "Ca"], "cartesian_positions_angstrom": [[1.214, 9.049, -18.506], [1.458, 5.169, -18.53], [1.456, 1.216, -18.772], [5.993, 3.186, -18.261], [5.815, 6.991, -17.956], [5.774, 11.148, -17.7], [2.967, 3.042, -16.833], [2.634, 10.937, -16.436], [2.683, 6.869, -16.274], [5.865, 8.896, -16.157], [5.663, 4.91, -15.634], [0.252, 1.858, -16.043], [4.584, 2.702, -15.352], [3.788, 5.666, -14.762], [3.053, 0.124, -14.457], [0.885, 6.286, -14.248], [1.446, 8.276, -14.005], [4.091, 1.64, -13.935], [5.503, 0.698, -13.351], [4.538, 10.29, -13.437], [2.316, 4.785, -13.315], [4.875, 6.987, -13.276], [3.045, 8.504, -12.99], [0.06, 8.794, -12.866], [2.906, 2.608, -12.864], [1.474, 0.647, -12.97], [4.534, 10.057, -11.03], [1.47, 4.233, -11.052], [4.566, 4.234, -11.037], [1.56, 10.145, -11.011], [3.013, 8.676, -11.012], [4.577, 7.345, -11.004], [1.516, 7.393, -10.948], [4.583, 1.653, -10.815], [0.063, 8.761, -10.942], [3.046, 2.834, -10.914], [1.429, 1.601, -10.846], [6.037, 2.925, -10.644], [4.558, -0.011, -10.006], [1.501, 5.822, -10.001], [4.55, 5.797, -9.992], [1.512, -0.022, -9.874], [3.025, 5.807, -8.973], [3.048, 8.706, -8.975], [6.068, 5.804, -8.959], [0.007, 8.725, -8.964], [3.064, 0.052, -8.93], [3.014, 2.933, -8.901], [6.043, 0.019, -8.919], [6.069, 2.948, -8.78], [1.534, 8.718, -7.928], [4.558, 8.728, -7.928], [1.541, 2.934, -7.799], [4.506, 2.922, -7.817], [3.034, 5.755, -7.031], [6.068, 5.736, -7.026], [3.047, 11.518, -7.012], [6.069, 11.512, -7.008], [1.524, 10.313, -6.986], [4.538, 4.532, -6.928], [1.522, 4.54, -6.914], [4.556, 10.3, -6.951], [4.558, 7.153, -6.892], [1.518, 7.153, -6.889], [1.523, 1.327, -6.854], [4.545, 1.328, -6.846], [-0.003, 5.973, -5.032], [0.001, 0.154, -5.034], [3.038, 5.978, -5.027], [3.036, 0.154, -5.028], [0.0, 8.578, -4.931], [0.0, 2.77, -4.931], [3.038, 8.578, -4.931], [3.038, 2.77, -4.931], [1.519, 7.369, -4.864], [1.519, 1.561, -4.864], [4.557, 7.369, -4.864], [4.557, 1.561, -4.864], [0.0, 4.38, -4.054], [0.0, 10.188, -4.054], [3.038, 4.38, -4.054], [3.038, 10.188, -4.054], [1.519, 4.423, -3.02], [1.519, 10.231, -3.02], [4.557, 4.423, -3.02], [4.557, 10.231, -3.02], [1.519, 7.234, -2.931], [1.519, 1.426, -2.931], [4.557, 7.234, -2.931], [4.557, 1.426, -2.931], [3.038, 7.276, -1.897], [3.038, 1.469, -1.897], [0.0, 7.276, -1.897], [0.0, 1.469, -1.897], [1.519, 4.288, -1.087], [1.519, 10.096, -1.087], [4.557, 4.288, -1.087], [4.557, 10.096, -1.087], [3.038, 3.079, -1.02], [3.038, 8.886, -1.02], [0.0, 3.079, -1.02], [0.0, 8.886, -1.02], [3.038, 5.69, -0.913], [3.038, 11.498, -0.913], [0.0, 5.69, -0.913], [0.0, 11.498, -0.913], [1.519, 4.504, 0.913], [1.519, 10.312, 0.913], [4.557, 4.504, 0.913], [4.557, 10.312, 0.913], [1.519, 7.116, 1.02], [1.519, 1.308, 1.02], [4.557, 7.116, 1.02], [4.557, 1.308, 1.02], [3.038, 5.907, 1.087], [3.038, 0.099, 1.087], [0.0, 5.907, 1.087], [0.0, 0.099, 1.087], [1.519, 2.918, 1.897], [1.519, 8.726, 1.897], [4.557, 2.918, 1.897], [4.557, 8.726, 1.897], [3.038, 2.961, 2.931], [3.038, 8.769, 2.931], [0.0, 2.961, 2.931], [0.0, 8.769, 2.931], [3.038, 5.772, 3.02], [3.038, 11.58, 3.02], [0.0, 5.772, 3.02], [0.0, 11.58, 3.02], [4.557, 5.814, 4.054], [4.557, 0.006, 4.054], [1.519, 5.814, 4.054], [1.519, 0.006, 4.054], [3.038, 2.826, 4.864], [3.038, 8.634, 4.864], [0.0, 2.826, 4.864], [0.0, 8.634, 4.864], [4.557, 1.616, 4.931], [4.557, 7.424, 4.931], [1.519, 1.616, 4.931], [1.519, 7.424, 4.931], [4.558, 4.225, 5.04], [4.558, 10.041, 5.05], [1.519, 4.22, 5.033], [1.519, 10.043, 5.041], [0.016, 8.856, 6.858], [3.019, 8.856, 6.858], [0.006, 3.025, 6.882], [3.038, 3.026, 6.885], [3.022, 5.64, 6.944], [0.012, 5.639, 6.952], [3.037, 11.473, 7.008], [0.005, 11.468, 7.019], [4.556, 4.434, 7.025], [1.518, 4.412, 7.032], [4.556, 10.272, 7.043], [1.522, 10.269, 7.044], [2.993, 7.253, 7.799], [0.038, 7.256, 7.803], [3.052, 1.456, 7.931], [0.006, 1.459, 7.931], [4.552, 7.306, 8.758], [1.516, 7.287, 8.92], [1.529, 1.484, 8.962], [4.556, 4.311, 8.943], [4.568, 1.479, 8.964], [4.548, 10.096, 8.971], [1.516, 4.332, 8.976], [1.518, 10.084, 8.998], [6.063, 4.376, 9.98], [3.044, 4.227, 9.982], [6.065, 10.238, 9.995], [3.04, 10.094, 10.02], [4.548, 7.245, 10.605], [5.993, 6.004, 10.842], [3.118, 5.891, 10.877], [1.529, 7.131, 10.892], [1.55, 1.408, 10.964], [0.006, 0.19, 10.906], [4.568, 1.427, 11.003], [3.064, 2.69, 10.965], [3.058, 0.051, 11.003], [-0.002, 2.851, 11.044], [3.099, 8.493, 11.001], [5.945, 8.633, 11.026], [1.448, 7.17, 12.78], [0.135, 2.974, 12.985], [1.425, 1.485, 12.956], [6.017, 8.783, 12.942], [4.686, 1.462, 12.997], [3.332, 5.553, 13.125], [1.605, 4.155, 13.25], [3.047, 11.474, 13.28], [1.287, 10.023, 13.252], [2.894, 8.578, 13.551], [4.898, 4.119, 13.653], [4.873, 7.342, 13.583], [4.694, 9.953, 13.817], [3.077, 2.756, 14.217], [0.058, 0.067, 14.258], [0.363, 5.723, 14.196], [5.07, 8.479, 15.699], [2.11, 4.449, 16.714], [2.264, 0.507, 16.515], [2.101, 8.258, 16.587], [5.133, 4.328, 16.706], [0.648, 2.373, 17.116], [0.696, 10.274, 17.242], [0.5, 6.392, 17.333], [3.725, 10.255, 18.41], [3.751, 2.411, 18.406], [3.705, 6.331, 18.445], [0.943, 0.516, 19.561], [0.9, 4.385, 19.606], [0.903, 8.304, 19.581], [3.981, 0.506, 20.81], [3.986, 4.4, 20.841], [3.993, 8.266, 20.815], [2.478, 10.166, 21.511], [2.471, 2.457, 21.404], [2.456, 6.356, 21.474], [5.566, 10.165, 22.64], [5.623, 2.454, 22.571], [5.546, 6.349, 22.688], [2.79, 0.51, 23.796], [2.738, 4.383, 23.805], [2.732, 8.283, 23.986]]}}, {"contact_face": "(110)", "contact_strains_percent": [1.1, -0.8], "area_angstrom2": 70.6, "formula": "Ca26Ga69Ge18O112", "electron_barrier_eV": 0.04, "hole_barrier_eV": 4.15, "interface_energy_J_per_m2": -3.09, "k_mesh": [6, 2, 1], "largest_force_eV_per_angstrom": 0.112, "relaxation_settled": true, "thickest_mixed_layer_angstrom": 1.1, "contact_atoms": 44, "contact_atoms_over_3.6_angstrom_from_the_semiconductors": 30, "structure_from_the_learned_potential": {"lattice_angstrom": [[0.0, 5.808, 0.0], [-12.153, 0.0, 0.0], [4.571, -0.889, 42.318]], "species": ["Ge", "Ge", "Ge", "Ge", "Ge", "Ge", "Ca", "Ca", "Ca", "Ca", "Ca", "Ca", "O", "O", "O", "O", "Ca", "Ga", "O", "O", "Ga", "O", "Ga", "O", "O", "O", "O", "O", "O", "O", "O", "O", "Ga", "Ga", "Ga", "Ga", "Ga", "Ga", "Ga", "Ga", "O", "O", "O", "O", "O", "O", "O", "O", "Ga", "Ga", "Ga", "Ga", "Ga", "Ga", "Ga", "Ga", "O", "O", "O", "O", "O", "O", "O", "O", "O", "O", "O", "O", "O", "O", "O", "O", "Ga", "Ga", "Ga", "Ga", "Ga", "Ga", "Ga", "Ga", "O", "O", "O", "O", "O", "O", "O", "O", "Ga", "Ga", "Ga", "Ga", "Ga", "Ga", "Ga", "Ga", "O", "O", "O", "O", "O", "O", "O", "O", "O", "O", "O", "O", "O", "O", "O", "O", "Ga", "Ga", "Ga", "Ga", "Ga", "Ga", "Ga", "Ga", "O", "O", "O", "O", "O", "O", "O", "O", "Ga", "Ga", "Ga", "Ga", "Ga", "Ga", "Ga", "Ga", "O", "O", "O", "O", "O", "O", "O", "O", "O", "O", "O", "O", "O", "O", "O", "O", "Ga", "Ga", "Ga", "Ga", "Ga", "Ga", "Ga", "Ga", "O", "O", "O", "O", "O", "O", "O", "O", "Ga", "Ga", "Ga", "Ga", "Ga", "Ga", "O", "O", "O", "Ga", "Ga", "O", "O", "O", "O", "O", "O", "O", "O", "O", "Ga", "Ga", "Ca", "Ca", "O", "O", "Ca", "O", "O", "Ca", "Ca", "Ca", "Ca", "Ge", "Ge", "Ge", "Ge", "Ge", "Ge", "Ca", "Ca", "Ca", "Ca", "Ca", "Ca", "Ge", "Ge", "Ge", "Ge", "Ge", "Ge", "Ca", "Ca", "Ca", "Ca", "Ca", "Ca"], "cartesian_positions_angstrom": [[-7.607, 5.327, -17.333], [-11.701, 5.346, -17.287], [-3.512, 5.353, -17.287], [-5.564, 3.868, -16.622], [-9.648, 3.864, -16.614], [-1.534, 3.997, -16.468], [-5.597, 1.006, -15.78], [-9.617, 0.996, -15.776], [-1.519, 1.714, -14.344], [-7.594, 4.299, -14.132], [-4.585, 4.374, -13.7], [-10.595, 4.38, -13.669], [-11.927, 0.322, -13.646], [-6.138, 0.298, -13.602], [-9.047, 0.302, -13.6], [-3.256, 0.316, -13.64], [-1.516, 4.688, -13.206], [-7.593, 1.382, -12.945], [-3.112, 2.911, -12.946], [-12.078, 2.914, -12.943], [-4.477, 1.49, -12.911], [-6.105, 2.762, -12.969], [-10.713, 1.496, -12.908], [-9.085, 2.763, -12.961], [-7.595, 1.545, -11.062], [-10.623, 4.257, -11.07], [-4.566, 4.255, -11.072], [-10.603, 1.554, -11.037], [-4.59, 1.553, -11.04], [-7.594, 4.256, -11.062], [-1.519, 1.643, -11.015], [-1.518, 4.325, -10.988], [-2.985, 2.962, -10.899], [-0.055, 2.961, -10.896], [-6.08, 3.028, -10.873], [-9.109, 3.028, -10.87], [-4.554, -0.038, -9.992], [-10.632, -0.036, -9.989], [-7.592, -0.021, -9.99], [-1.518, 0.113, -9.978], [-9.11, 0.047, -9.01], [-6.075, 0.046, -9.01], [-12.139, 0.066, -9.001], [-3.049, 0.066, -9.001], [-6.082, 2.886, -8.978], [-3.051, 2.909, -8.982], [-12.141, 2.909, -8.98], [-9.11, 2.886, -8.977], [-1.52, 2.924, -7.901], [-10.635, 2.911, -7.883], [-4.556, 2.911, -7.884], [-7.595, 2.911, -7.876], [0.0, 5.742, -7.03], [-3.038, 5.742, -7.03], [-9.115, 5.74, -7.026], [-6.075, 5.74, -7.025], [-1.519, 4.536, -7.052], [-7.594, 4.532, -7.053], [-10.628, 4.532, -7.051], [-4.561, 4.531, -7.051], [-1.518, 1.345, -6.934], [-7.595, 1.333, -6.925], [-10.627, 1.337, -6.922], [-4.563, 1.337, -6.922], [-3.038, 0.149, -5.084], [0.0, 0.149, -5.084], [-9.113, 0.148, -5.08], [-6.077, 0.148, -5.08], [-3.038, 2.77, -4.931], [0.0, 2.77, -4.931], [-9.115, 2.77, -4.931], [-6.076, 2.77, -4.931], [-1.519, 1.561, -4.864], [-10.634, 1.561, -4.864], [-7.596, 1.561, -4.864], [-4.557, 1.561, -4.864], [-3.038, 4.38, -4.054], [0.0, 4.38, -4.054], [-9.115, 4.38, -4.054], [-6.076, 4.38, -4.054], [-1.519, 4.423, -3.02], [-10.634, 4.423, -3.02], [-7.596, 4.423, -3.02], [-4.557, 4.423, -3.02], [-1.519, 1.426, -2.931], [-10.634, 1.426, -2.931], [-7.596, 1.426, -2.931], [-4.557, 1.426, -2.931], [0.0, 1.469, -1.897], [-9.115, 1.469, -1.897], [-6.076, 1.469, -1.897], [-3.038, 1.469, -1.897], [-1.519, 4.288, -1.087], [-10.634, 4.288, -1.087], [-7.596, 4.288, -1.087], [-4.557, 4.288, -1.087], [0.0, 3.079, -1.02], [-9.115, 3.079, -1.02], [-6.076, 3.079, -1.02], [-3.038, 3.079, -1.02], [0.0, 5.69, -0.913], [-9.115, 5.69, -0.913], [-6.076, 5.69, -0.913], [-3.038, 5.69, -0.913], [-1.519, 4.504, 0.913], [-10.634, 4.504, 0.913], [-7.596, 4.504, 0.913], [-4.557, 4.504, 0.913], [-1.519, 1.308, 1.02], [-10.634, 1.308, 1.02], [-7.596, 1.308, 1.02], [-4.557, 1.308, 1.02], [0.0, 0.099, 1.087], [-9.115, 0.099, 1.087], [-6.076, 0.099, 1.087], [-3.038, 0.099, 1.087], [-1.519, 2.918, 1.897], [-10.634, 2.918, 1.897], [-7.596, 2.918, 1.897], [-4.557, 2.918, 1.897], [0.0, 2.961, 2.931], [-9.115, 2.961, 2.931], [-6.076, 2.961, 2.931], [-3.038, 2.961, 2.931], [0.0, 5.772, 3.02], [-9.115, 5.772, 3.02], [-6.076, 5.772, 3.02], [-3.038, 5.772, 3.02], [-10.634, 0.006, 4.054], [-7.596, 0.006, 4.054], [-4.557, 0.006, 4.054], [-1.519, 0.006, 4.054], [0.0, 2.826, 4.864], [-9.115, 2.826, 4.864], [-6.076, 2.826, 4.864], [-3.038, 2.826, 4.864], [-10.634, 1.616, 4.931], [-7.596, 1.616, 4.931], [-4.557, 1.616, 4.931], [-1.519, 1.616, 4.931], [-10.637, 4.237, 5.062], [-7.592, 4.237, 5.062], [-4.557, 4.237, 5.061], [-1.519, 4.237, 5.062], [-9.114, 3.045, 6.886], [-3.038, 3.05, 6.887], [-6.071, 3.043, 6.901], [-0.006, 3.044, 6.9], [-9.115, 5.677, 7.007], [-3.039, 5.671, 7.016], [-12.154, 5.667, 7.021], [-6.077, 5.667, 7.021], [-1.519, 4.46, 7.021], [-4.56, 4.459, 7.021], [-10.628, 4.46, 7.023], [-7.604, 4.46, 7.024], [-3.037, 1.482, 7.871], [-6.08, 1.468, 7.891], [-12.146, 1.468, 7.89], [-9.113, 1.477, 7.891], [-4.546, 1.499, 8.954], [-1.528, 1.499, 8.953], [-10.631, 1.503, 8.957], [-7.596, 1.503, 8.958], [-10.615, 4.308, 8.966], [-7.616, 4.308, 8.967], [-1.531, 4.318, 8.975], [-4.547, 4.318, 8.975], [-12.142, 4.277, 9.944], [-6.088, 4.276, 9.944], [-3.039, 4.464, 9.973], [-9.115, 4.42, 9.995], [-4.615, 1.464, 10.878], [-1.462, 1.465, 10.877], [-9.115, 0.177, 10.933], [-0.004, 0.079, 10.921], [-6.072, 0.078, 10.923], [-7.598, 1.432, 10.914], [-10.633, 1.433, 10.913], [-6.095, 2.767, 11.02], [-12.135, 2.768, 11.019], [-3.039, 0.175, 11.021], [-3.038, 2.908, 11.067], [-9.115, 2.86, 11.079], [-4.52, 1.491, 12.897], [-1.555, 1.491, 12.896], [-7.704, 1.385, 12.961], [-10.525, 1.386, 12.962], [-3.038, 2.878, 12.956], [-9.115, 2.891, 13.004], [-12.094, 5.436, 13.082], [-6.134, 5.438, 13.085], [-7.74, 4.05, 13.628], [-10.49, 4.048, 13.63], [-3.036, 0.03, 13.539], [-4.37, 4.016, 13.838], [-1.706, 4.015, 13.838], [-9.114, 5.752, 14.163], [-6.165, 2.578, 14.139], [-12.063, 2.576, 14.143], [-3.035, 3.807, 15.753], [-7.066, 0.835, 16.65], [-3.034, 0.908, 16.68], [-11.156, 0.836, 16.653], [-0.978, 5.289, 17.388], [-5.093, 5.291, 17.393], [-9.111, 5.388, 17.383], [-9.112, 2.514, 18.31], [-0.972, 2.427, 18.496], [-5.099, 2.427, 18.496], [-11.115, 5.59, 19.666], [-3.036, 5.581, 19.658], [-7.109, 5.591, 19.667], [-11.108, 2.725, 20.824], [-3.036, 2.732, 20.86], [-7.117, 2.725, 20.824], [-9.112, 1.25, 21.503], [-0.983, 1.244, 21.504], [-5.09, 1.245, 21.506], [-9.112, 4.188, 22.712], [-0.965, 4.189, 22.699], [-5.109, 4.189, 22.701], [-11.059, 1.533, 23.888], [-3.037, 1.556, 23.778], [-7.166, 1.532, 23.891]]}, "structure_relaxed_in_r2scan": {"lattice_angstrom": [[0.0, 5.808, 0.0], [-12.153, 0.0, 0.0], [4.575, -0.827, 42.441]], "species": ["Ge", "Ge", "Ge", "Ge", "Ge", "Ge", "Ca", "Ca", "Ca", "Ca", "Ca", "Ca", "O", "O", "O", "O", "Ca", "Ga", "O", "O", "Ga", "O", "Ga", "O", "O", "O", "O", "O", "O", "O", "O", "O", "Ga", "Ga", "Ga", "Ga", "Ga", "Ga", "Ga", "Ga", "O", "O", "O", "O", "O", "O", "O", "O", "Ga", "Ga", "Ga", "Ga", "Ga", "Ga", "Ga", "Ga", "O", "O", "O", "O", "O", "O", "O", "O", "O", "O", "O", "O", "O", "O", "O", "O", "Ga", "Ga", "Ga", "Ga", "Ga", "Ga", "Ga", "Ga", "O", "O", "O", "O", "O", "O", "O", "O", "Ga", "Ga", "Ga", "Ga", "Ga", "Ga", "Ga", "Ga", "O", "O", "O", "O", "O", "O", "O", "O", "O", "O", "O", "O", "O", "O", "O", "O", "Ga", "Ga", "Ga", "Ga", "Ga", "Ga", "Ga", "Ga", "O", "O", "O", "O", "O", "O", "O", "O", "Ga", "Ga", "Ga", "Ga", "Ga", "Ga", "Ga", "Ga", "O", "O", "O", "O", "O", "O", "O", "O", "O", "O", "O", "O", "O", "O", "O", "O", "Ga", "Ga", "Ga", "Ga", "Ga", "Ga", "Ga", "Ga", "O", "O", "O", "O", "O", "O", "O", "O", "Ga", "Ga", "Ga", "Ga", "Ga", "Ga", "O", "O", "O", "Ga", "Ga", "O", "O", "O", "O", "O", "O", "O", "O", "O", "Ga", "Ga", "Ca", "Ca", "O", "O", "Ca", "O", "O", "Ca", "Ca", "Ca", "Ca", "Ge", "Ge", "Ge", "Ge", "Ge", "Ge", "Ca", "Ca", "Ca", "Ca", "Ca", "Ca", "Ge", "Ge", "Ge", "Ge", "Ge", "Ge", "Ca", "Ca", "Ca", "Ca", "Ca", "Ca"], "cartesian_positions_angstrom": [[-7.611, 5.293, -17.562], [-11.679, 5.41, -17.418], [-3.54, 5.408, -17.419], [-5.57, 3.888, -16.928], [-9.651, 3.888, -16.927], [-1.533, 3.92, -16.668], [-5.761, 1.053, -15.853], [-9.455, 1.054, -15.848], [-1.526, 1.053, -15.006], [-7.595, 5.389, -12.828], [-4.568, 4.253, -14.059], [-10.623, 4.254, -14.049], [-12.197, 0.035, -13.634], [-5.68, 0.456, -13.702], [-9.514, 0.457, -13.698], [-2.998, 0.035, -13.63], [-1.52, 4.251, -13.244], [-7.597, 2.529, -13.969], [-3.229, 2.785, -12.922], [-11.964, 2.786, -12.919], [-4.192, 1.203, -12.908], [-6.22, 3.276, -12.87], [-11.006, 1.202, -12.905], [-8.968, 3.279, -12.868], [-7.596, 1.6, -11.017], [-10.654, 4.18, -10.904], [-4.538, 4.179, -10.904], [-10.633, 1.46, -11.045], [-4.56, 1.459, -11.046], [-7.595, 4.38, -10.783], [-1.52, 1.651, -10.91], [-1.519, 4.253, -10.953], [-3.029, 2.916, -10.88], [-0.01, 2.917, -10.878], [-6.124, 3.008, -10.966], [-9.067, 3.009, -10.964], [-4.551, -0.069, -9.947], [-10.641, -0.068, -9.946], [-7.595, 0.167, -9.829], [-1.519, 0.056, -10.008], [-9.154, 0.095, -8.903], [-6.037, 0.095, -8.903], [-12.167, 0.034, -8.954], [-3.025, 0.034, -8.954], [-6.077, 2.881, -8.958], [-3.05, 2.874, -8.915], [-12.141, 2.875, -8.915], [-9.114, 2.881, -8.958], [-1.52, 2.905, -7.889], [-10.618, 2.906, -7.887], [-4.574, 2.906, -7.887], [-7.595, 2.934, -7.908], [-0.006, 5.722, -7.027], [-3.032, 5.722, -7.027], [-9.125, 5.734, -6.998], [-6.066, 5.734, -6.998], [-1.519, 4.504, -6.97], [-7.596, 4.529, -6.986], [-10.633, 4.511, -6.974], [-4.558, 4.511, -6.974], [-1.519, 1.328, -6.871], [-7.596, 1.353, -6.876], [-10.638, 1.338, -6.859], [-4.553, 1.337, -6.859], [-3.039, 0.155, -5.038], [0.001, 0.155, -5.037], [-9.11, 0.158, -5.031], [-6.081, 0.158, -5.031], [-3.038, 2.77, -4.931], [0.0, 2.77, -4.931], [-9.115, 2.77, -4.931], [-6.076, 2.77, -4.931], [-1.519, 1.561, -4.864], [-10.634, 1.561, -4.864], [-7.596, 1.561, -4.864], [-4.557, 1.561, -4.864], [-3.038, 4.38, -4.054], [0.0, 4.38, -4.054], [-9.115, 4.38, -4.054], [-6.076, 4.38, -4.054], [-1.519, 4.423, -3.02], [-10.634, 4.423, -3.02], [-7.596, 4.423, -3.02], [-4.557, 4.423, -3.02], [-1.519, 1.426, -2.931], [-10.634, 1.426, -2.931], [-7.596, 1.426, -2.931], [-4.557, 1.426, -2.931], [0.0, 1.469, -1.897], [-9.115, 1.469, -1.897], [-6.076, 1.469, -1.897], [-3.038, 1.469, -1.897], [-1.519, 4.288, -1.087], [-10.634, 4.288, -1.087], [-7.596, 4.288, -1.087], [-4.557, 4.288, -1.087], [0.0, 3.079, -1.02], [-9.115, 3.079, -1.02], [-6.076, 3.079, -1.02], [-3.038, 3.079, -1.02], [0.0, 5.69, -0.913], [-9.115, 5.69, -0.913], [-6.076, 5.69, -0.913], [-3.038, 5.69, -0.913], [-1.519, 4.504, 0.913], [-10.634, 4.504, 0.913], [-7.596, 4.504, 0.913], [-4.557, 4.504, 0.913], [-1.519, 1.308, 1.02], [-10.634, 1.308, 1.02], [-7.596, 1.308, 1.02], [-4.557, 1.308, 1.02], [0.0, 0.099, 1.087], [-9.115, 0.099, 1.087], [-6.076, 0.099, 1.087], [-3.038, 0.099, 1.087], [-1.519, 2.918, 1.897], [-10.634, 2.918, 1.897], [-7.596, 2.918, 1.897], [-4.557, 2.918, 1.897], [0.0, 2.961, 2.931], [-9.115, 2.961, 2.931], [-6.076, 2.961, 2.931], [-3.038, 2.961, 2.931], [0.0, 5.772, 3.02], [-9.115, 5.772, 3.02], [-6.076, 5.772, 3.02], [-3.038, 5.772, 3.02], [-10.634, 0.006, 4.054], [-7.596, 0.006, 4.054], [-4.557, 0.006, 4.054], [-1.519, 0.006, 4.054], [0.0, 2.826, 4.864], [-9.115, 2.826, 4.864], [-6.076, 2.826, 4.864], [-3.038, 2.826, 4.864], [-10.634, 1.616, 4.931], [-7.596, 1.616, 4.931], [-4.557, 1.616, 4.931], [-1.519, 1.616, 4.931], [-10.637, 4.228, 5.035], [-7.592, 4.228, 5.035], [-4.557, 4.228, 5.035], [-1.519, 4.228, 5.035], [-9.115, 3.04, 6.866], [-3.038, 3.044, 6.868], [-6.07, 3.042, 6.875], [-0.006, 3.042, 6.876], [-9.114, 5.674, 6.969], [-3.038, 5.67, 6.976], [-12.154, 5.671, 6.976], [-6.075, 5.671, 6.976], [-1.516, 4.458, 7.024], [-4.56, 4.458, 7.024], [-10.63, 4.459, 7.024], [-7.599, 4.459, 7.024], [-3.038, 1.469, 7.875], [-6.08, 1.462, 7.894], [-12.149, 1.462, 7.894], [-9.114, 1.464, 7.893], [-4.547, 1.483, 8.933], [-1.529, 1.483, 8.933], [-10.634, 1.488, 8.932], [-7.595, 1.488, 8.932], [-10.625, 4.317, 8.942], [-7.604, 4.317, 8.942], [-1.525, 4.328, 8.952], [-4.551, 4.328, 8.953], [-12.143, 4.28, 9.955], [-6.086, 4.28, 9.955], [-3.038, 4.453, 9.964], [-9.114, 4.415, 9.972], [-4.612, 1.45, 10.891], [-1.464, 1.45, 10.891], [-9.114, 0.187, 10.871], [-0.004, 0.062, 10.936], [-6.072, 0.062, 10.936], [-7.595, 1.426, 10.927], [-10.634, 1.426, 10.927], [-6.091, 2.732, 10.941], [-12.137, 2.732, 10.941], [-3.038, 0.18, 10.978], [-3.038, 2.901, 11.032], [-9.114, 2.862, 11.026], [-4.519, 1.507, 12.867], [-1.556, 1.507, 12.867], [-7.711, 1.424, 12.911], [-10.518, 1.424, 12.911], [-3.038, 2.907, 12.935], [-9.114, 2.922, 12.966], [-12.098, 5.5, 13.166], [-6.131, 5.5, 13.166], [-7.736, 4.074, 13.545], [-10.492, 4.074, 13.546], [-3.038, 0.06, 13.603], [-4.373, 4.034, 13.771], [-1.702, 4.034, 13.771], [-9.114, 5.767, 14.18], [-6.186, 2.622, 14.198], [-12.042, 2.621, 14.198], [-3.036, 3.767, 15.746], [-7.076, 0.807, 16.56], [-3.035, 0.91, 16.633], [-11.148, 0.808, 16.561], [-0.988, 5.246, 17.275], [-5.083, 5.246, 17.276], [-9.112, 5.281, 17.284], [-9.112, 2.448, 18.214], [-0.936, 2.402, 18.38], [-5.135, 2.402, 18.38], [-11.102, 5.58, 19.553], [-3.035, 5.564, 19.547], [-7.122, 5.58, 19.553], [-11.108, 2.726, 20.76], [-3.035, 2.72, 20.754], [-7.116, 2.726, 20.76], [-9.112, 1.265, 21.423], [-0.985, 1.264, 21.391], [-5.085, 1.264, 21.391], [-9.111, 4.234, 22.706], [-0.96, 4.226, 22.614], [-5.111, 4.225, 22.614], [-11.064, 1.587, 23.872], [-3.035, 1.576, 23.681], [-7.158, 1.586, 23.872]]}}, {"contact_face": "(110)", "contact_strains_percent": [1.1, -0.8], "area_angstrom2": 70.6, "formula": "Ca26Ga71Ge18O113", "electron_barrier_eV": 0.05, "hole_barrier_eV": 4.14, "interface_energy_J_per_m2": -2.44, "rough_electron_barriers_at_the_semiconductors_upper_and_lower_faces_from_the_field_in_its_middle_eV": [0.19, -0.1], "k_mesh": [6, 2, 1], "largest_force_eV_per_angstrom": 0.048, "relaxation_settled": true, "thickest_mixed_layer_angstrom": 2.5, "contact_atoms": 44, "contact_atoms_over_3.6_angstrom_from_the_semiconductors": 26, "structure_from_the_learned_potential": {"lattice_angstrom": [[0.0, 5.808, 0.0], [-12.153, 0.0, 0.0], [0.981, -0.07, 43.377]], "species": ["Ge", "Ge", "Ge", "Ge", "Ge", "Ge", "Ca", "Ca", "O", "O", "Ca", "Ca", "Ca", "Ca", "O", "O", "Ca", "Ga", "Ga", "O", "O", "Ga", "O", "O", "O", "O", "O", "O", "O", "O", "Ga", "Ga", "O", "O", "Ga", "Ga", "Ga", "Ga", "Ga", "Ga", "O", "O", "O", "O", "O", "O", "O", "O", "Ga", "Ga", "Ga", "Ga", "Ga", "Ga", "Ga", "Ga", "O", "O", "O", "O", "O", "O", "O", "O", "O", "O", "O", "O", "O", "O", "O", "O", "Ga", "Ga", "Ga", "Ga", "Ga", "Ga", "Ga", "Ga", "O", "O", "O", "O", "O", "O", "O", "O", "Ga", "Ga", "Ga", "Ga", "Ga", "Ga", "Ga", "Ga", "O", "O", "O", "O", "O", "O", "O", "O", "O", "O", "O", "O", "O", "O", "O", "O", "Ga", "Ga", "Ga", "Ga", "Ga", "Ga", "Ga", "Ga", "O", "O", "O", "O", "O", "O", "O", "O", "Ga", "Ga", "Ga", "Ga", "Ga", "Ga", "Ga", "Ga", "O", "O", "O", "O", "O", "O", "O", "O", "O", "O", "O", "O", "O", "O", "O", "O", "Ga", "Ga", "Ga", "Ga", "Ga", "Ga", "Ga", "Ga", "O", "O", "O", "O", "O", "O", "O", "O", "Ga", "Ga", "Ga", "Ga", "Ga", "Ga", "Ga", "O", "O", "Ga", "O", "O", "O", "O", "O", "O", "O", "O", "Ga", "O", "Ga", "O", "O", "Ca", "Ga", "Ca", "Ca", "O", "Ca", "O", "O", "O", "Ga", "Ca", "Ca", "Ca", "Ge", "Ge", "Ge", "Ge", "Ge", "Ge", "Ca", "Ca", "Ca", "Ca", "Ca", "Ca", "Ge", "Ge", "Ge", "Ge", "Ge", "Ge", "Ca", "Ca", "Ca", "Ca", "Ca", "Ca"], "cartesian_positions_angstrom": [[-2.603, 2.575, -17.58], [-6.51, 2.569, -17.579], [-10.631, 2.487, -17.379], [-0.549, 3.959, -16.833], [-8.562, 3.961, -16.836], [-4.555, 3.902, -16.762], [-8.419, 1.028, -15.802], [-0.687, 1.025, -15.803], [-2.434, 0.775, -14.409], [-6.676, 0.773, -14.406], [-4.556, 1.449, -14.195], [-1.784, 4.417, -13.918], [-7.328, 4.413, -13.922], [-10.632, 4.305, -13.897], [-0.09, 0.107, -13.688], [-9.022, 0.108, -13.687], [-10.634, 1.364, -13.023], [-1.497, 1.513, -13.017], [-7.62, 1.51, -13.018], [-0.172, 2.892, -13.024], [-8.941, 2.892, -13.024], [-4.555, 4.31, -12.957], [-6.022, 2.883, -12.833], [-3.089, 2.879, -12.83], [-10.633, 4.394, -11.128], [-1.527, 1.474, -11.115], [-7.586, 1.475, -11.116], [-7.562, 4.214, -11.011], [-1.551, 4.214, -11.011], [-4.557, 1.566, -10.953], [-12.146, 3.102, -10.899], [-9.122, 3.102, -10.899], [-4.556, 4.235, -10.933], [-10.633, 1.754, -10.892], [-6.05, 2.854, -10.861], [-3.064, 2.853, -10.86], [-10.632, 0.103, -9.984], [-1.528, 5.753, -9.998], [-7.581, 5.753, -9.998], [-4.555, 0.035, -9.953], [-12.16, 0.065, -9.01], [-9.103, 0.065, -9.011], [-9.103, 2.934, -8.976], [-0.012, 2.934, -8.976], [-6.09, 0.037, -8.975], [-3.021, 0.037, -8.976], [-6.092, 2.87, -8.945], [-3.022, 2.87, -8.945], [-10.634, 2.928, -7.907], [-4.557, 2.902, -7.886], [-1.512, 2.917, -7.868], [-7.603, 2.917, -7.869], [-12.152, 5.747, -7.031], [-9.115, 5.747, -7.031], [-3.037, 5.729, -7.022], [-6.077, 5.729, -7.022], [-10.633, 4.539, -7.045], [-4.556, 4.516, -7.029], [-7.603, 4.53, -7.016], [-1.51, 4.53, -7.016], [-10.633, 1.35, -6.933], [-1.507, 1.338, -6.903], [-4.556, 1.327, -6.907], [-7.606, 1.338, -6.903], [-3.037, 0.149, -5.072], [0.01, 0.151, -5.074], [-9.123, 0.151, -5.074], [-6.077, 0.149, -5.071], [-3.038, 2.77, -4.931], [0.0, 2.77, -4.931], [-9.115, 2.77, -4.931], [-6.076, 2.77, -4.931], [-1.519, 1.561, -4.864], [-10.634, 1.561, -4.864], [-7.596, 1.561, -4.864], [-4.557, 1.561, -4.864], [-3.038, 4.38, -4.054], [0.0, 4.38, -4.054], [-9.115, 4.38, -4.054], [-6.076, 4.38, -4.054], [-1.519, 4.423, -3.02], [-10.634, 4.423, -3.02], [-7.596, 4.423, -3.02], [-4.557, 4.423, -3.02], [-1.519, 1.426, -2.931], [-10.634, 1.426, -2.931], [-7.596, 1.426, -2.931], [-4.557, 1.426, -2.931], [0.0, 1.469, -1.897], [-9.115, 1.469, -1.897], [-6.076, 1.469, -1.897], [-3.038, 1.469, -1.897], [-1.519, 4.288, -1.087], [-10.634, 4.288, -1.087], [-7.596, 4.288, -1.087], [-4.557, 4.288, -1.087], [0.0, 3.079, -1.02], [-9.115, 3.079, -1.02], [-6.076, 3.079, -1.02], [-3.038, 3.079, -1.02], [0.0, 5.69, -0.913], [-9.115, 5.69, -0.913], [-6.076, 5.69, -0.913], [-3.038, 5.69, -0.913], [-1.519, 4.504, 0.913], [-10.634, 4.504, 0.913], [-7.596, 4.504, 0.913], [-4.557, 4.504, 0.913], [-1.519, 1.308, 1.02], [-10.634, 1.308, 1.02], [-7.596, 1.308, 1.02], [-4.557, 1.308, 1.02], [0.0, 0.099, 1.087], [-9.115, 0.099, 1.087], [-6.076, 0.099, 1.087], [-3.038, 0.099, 1.087], [-1.519, 2.918, 1.897], [-10.634, 2.918, 1.897], [-7.596, 2.918, 1.897], [-4.557, 2.918, 1.897], [0.0, 2.961, 2.931], [-9.115, 2.961, 2.931], [-6.076, 2.961, 2.931], [-3.038, 2.961, 2.931], [0.0, 5.772, 3.02], [-9.115, 5.772, 3.02], [-6.076, 5.772, 3.02], [-3.038, 5.772, 3.02], [-10.634, 0.006, 4.054], [-7.596, 0.006, 4.054], [-4.557, 0.006, 4.054], [-1.519, 0.006, 4.054], [0.0, 2.826, 4.864], [-9.115, 2.826, 4.864], [-6.076, 2.826, 4.864], [-3.038, 2.826, 4.864], [-10.634, 1.616, 4.931], [-7.596, 1.616, 4.931], [-4.557, 1.616, 4.931], [-1.519, 1.616, 4.931], [-10.649, 4.236, 5.069], [-7.595, 4.234, 5.056], [-4.548, 4.235, 5.063], [-1.513, 4.238, 5.079], [-6.066, 3.058, 6.885], [-9.12, 3.053, 6.883], [-3.041, 3.039, 6.909], [-12.155, 3.034, 6.929], [-6.062, 5.66, 6.986], [-9.127, 5.655, 6.983], [-3.036, 5.675, 7.018], [-0.008, 5.666, 7.065], [-7.594, 4.465, 7.002], [-4.54, 4.454, 7.029], [-10.651, 4.45, 7.033], [-1.527, 4.453, 7.05], [-6.042, 1.47, 7.819], [-9.142, 1.464, 7.816], [-3.024, 1.468, 7.904], [-0.016, 1.47, 7.941], [-7.592, 1.49, 8.845], [-4.567, 1.49, 8.955], [-7.584, 4.349, 8.946], [-10.603, 1.475, 8.963], [-4.557, 4.337, 8.994], [-1.539, 1.482, 9.013], [-1.554, 4.31, 9.001], [-10.613, 4.314, 8.994], [-6.082, 4.407, 9.963], [-9.086, 4.375, 9.967], [-0.012, 4.342, 9.975], [-3.051, 4.348, 10.051], [-7.598, 1.374, 10.702], [-4.502, 1.396, 10.874], [-10.701, 1.36, 10.883], [-6.141, 2.806, 10.979], [0.002, 0.077, 10.996], [-1.515, 1.386, 10.974], [-12.135, 2.782, 10.977], [-3.064, 0.096, 11.056], [-9.061, 0.11, 11.009], [-6.118, 0.142, 11.012], [-8.952, 2.83, 11.024], [-3.132, 2.854, 11.138], [-10.411, 1.596, 12.75], [-4.696, 1.553, 12.823], [-6.095, 2.948, 12.866], [-1.668, 1.584, 12.855], [-8.97, 2.859, 12.971], [-7.554, 1.602, 13.264], [-7.524, 4.178, 13.229], [-12.105, 3.022, 13.267], [-3.117, 2.781, 13.382], [-6.063, 5.797, 13.652], [-9.28, 5.739, 13.531], [-4.722, 4.002, 13.723], [-2.86, 0.031, 13.832], [-1.811, 3.977, 14.145], [-10.074, 3.785, 14.184], [-3.371, 1.929, 15.103], [-11.788, 0.7, 15.909], [-5.123, 2.876, 15.975], [-1.726, 2.957, 16.164], [-9.804, 3.121, 16.256], [-5.573, 0.11, 17.334], [-9.721, 0.142, 17.517], [-1.501, 0.096, 17.667], [-7.589, 1.62, 17.953], [-3.586, 1.524, 18.286], [-11.683, 1.659, 18.351], [-11.67, 4.479, 19.41], [-7.592, 4.448, 19.213], [-3.59, 4.432, 19.332], [-9.584, 1.336, 20.508], [-5.634, 1.297, 20.438], [-1.579, 1.323, 20.58], [-9.623, 4.174, 21.721], [-5.625, 4.168, 21.667], [-1.548, 4.19, 21.733], [-11.665, 5.674, 22.386], [-7.609, 5.669, 22.342], [-3.599, 5.634, 22.374], [-11.672, 2.721, 23.6], [-7.612, 2.712, 23.594], [-3.594, 2.706, 23.486], [-9.644, 5.362, 24.735], [-5.544, 5.407, 24.732], [-1.616, 5.412, 24.734]]}, "structure_relaxed_in_r2scan": {"lattice_angstrom": [[0.0, 5.808, 0.0], [-12.153, 0.0, 0.0], [0.971, -0.192, 43.351]], "species": ["Ge", "Ge", "Ge", "Ge", "Ge", "Ge", "Ca", "Ca", "O", "O", "Ca", "Ca", "Ca", "Ca", "O", "O", "Ca", "Ga", "Ga", "O", "O", "Ga", "O", "O", "O", "O", "O", "O", "O", "O", "Ga", "Ga", "O", "O", "Ga", "Ga", "Ga", "Ga", "Ga", "Ga", "O", "O", "O", "O", "O", "O", "O", "O", "Ga", "Ga", "Ga", "Ga", "Ga", "Ga", "Ga", "Ga", "O", "O", "O", "O", "O", "O", "O", "O", "O", "O", "O", "O", "O", "O", "O", "O", "Ga", "Ga", "Ga", "Ga", "Ga", "Ga", "Ga", "Ga", "O", "O", "O", "O", "O", "O", "O", "O", "Ga", "Ga", "Ga", "Ga", "Ga", "Ga", "Ga", "Ga", "O", "O", "O", "O", "O", "O", "O", "O", "O", "O", "O", "O", "O", "O", "O", "O", "Ga", "Ga", "Ga", "Ga", "Ga", "Ga", "Ga", "Ga", "O", "O", "O", "O", "O", "O", "O", "O", "Ga", "Ga", "Ga", "Ga", "Ga", "Ga", "Ga", "Ga", "O", "O", "O", "O", "O", "O", "O", "O", "O", "O", "O", "O", "O", "O", "O", "O", "Ga", "Ga", "Ga", "Ga", "Ga", "Ga", "Ga", "Ga", "O", "O", "O", "O", "O", "O", "O", "O", "Ga", "Ga", "Ga", "Ga", "Ga", "Ga", "Ga", "O", "O", "Ga", "O", "O", "O", "O", "O", "O", "O", "O", "Ga", "O", "Ga", "O", "O", "Ca", "Ga", "Ca", "Ca", "O", "Ca", "O", "O", "O", "Ga", "Ca", "Ca", "Ca", "Ge", "Ge", "Ge", "Ge", "Ge", "Ge", "Ca", "Ca", "Ca", "Ca", "Ca", "Ca", "Ge", "Ge", "Ge", "Ge", "Ge", "Ge", "Ca", "Ca", "Ca", "Ca", "Ca", "Ca"], "cartesian_positions_angstrom": [[-2.587, 2.57, -17.54], [-6.542, 2.568, -17.545], [-10.634, 2.498, -17.278], [-0.531, 3.986, -16.816], [-8.587, 3.986, -16.827], [-4.566, 3.922, -16.697], [-8.402, 1.024, -15.817], [-0.715, 1.024, -15.817], [-2.442, 0.766, -14.379], [-6.672, 0.769, -14.384], [-4.556, 1.497, -14.398], [-1.807, 4.391, -13.99], [-7.303, 4.392, -13.999], [-10.633, 4.272, -14.12], [-0.104, 0.078, -13.664], [-9.009, 0.078, -13.668], [-10.632, 1.329, -13.038], [-1.489, 1.474, -13.002], [-7.622, 1.477, -13.004], [-0.172, 2.88, -12.969], [-8.94, 2.88, -12.972], [-4.558, 4.31, -12.952], [-6.019, 2.891, -12.812], [-3.096, 2.891, -12.812], [-10.633, 4.393, -11.064], [-1.548, 1.459, -11.092], [-7.567, 1.459, -11.093], [-7.557, 4.199, -10.946], [-1.557, 4.199, -10.947], [-4.558, 1.59, -10.866], [-12.137, 3.114, -10.938], [-9.129, 3.113, -10.938], [-4.558, 4.233, -10.903], [-10.633, 1.751, -10.882], [-6.052, 2.853, -10.862], [-3.063, 2.852, -10.863], [-10.634, 0.115, -9.973], [-1.532, 5.755, -9.98], [-7.583, 5.756, -9.981], [-4.557, 0.026, -9.948], [-12.162, 0.076, -8.978], [-9.106, 0.076, -8.977], [-9.104, 2.938, -8.966], [-0.01, 2.938, -8.966], [-6.088, 0.027, -8.942], [-3.026, 0.027, -8.942], [-6.094, 2.87, -8.914], [-3.02, 2.87, -8.914], [-10.634, 2.931, -7.922], [-4.557, 2.9, -7.886], [-1.503, 2.92, -7.874], [-7.611, 2.92, -7.874], [-12.151, 5.744, -7.032], [-9.116, 5.744, -7.032], [-3.036, 5.722, -7.019], [-6.078, 5.722, -7.019], [-10.634, 4.532, -7.008], [-4.557, 4.505, -6.982], [-7.607, 4.524, -6.972], [-1.507, 4.524, -6.973], [-10.634, 1.355, -6.901], [-1.507, 1.34, -6.873], [-4.557, 1.325, -6.874], [-7.607, 1.34, -6.873], [-3.036, 0.156, -5.041], [0.009, 0.158, -5.043], [-9.123, 0.158, -5.043], [-6.078, 0.156, -5.041], [-3.038, 2.77, -4.931], [0.0, 2.77, -4.931], [-9.115, 2.77, -4.931], [-6.076, 2.77, -4.931], [-1.519, 1.561, -4.864], [-10.634, 1.561, -4.864], [-7.596, 1.561, -4.864], [-4.557, 1.561, -4.864], [-3.038, 4.38, -4.054], [0.0, 4.38, -4.054], [-9.115, 4.38, -4.054], [-6.076, 4.38, -4.054], [-1.519, 4.423, -3.02], [-10.634, 4.423, -3.02], [-7.596, 4.423, -3.02], [-4.557, 4.423, -3.02], [-1.519, 1.426, -2.931], [-10.634, 1.426, -2.931], [-7.596, 1.426, -2.931], [-4.557, 1.426, -2.931], [0.0, 1.469, -1.897], [-9.115, 1.469, -1.897], [-6.076, 1.469, -1.897], [-3.038, 1.469, -1.897], [-1.519, 4.288, -1.087], [-10.634, 4.288, -1.087], [-7.596, 4.288, -1.087], [-4.557, 4.288, -1.087], [0.0, 3.079, -1.02], [-9.115, 3.079, -1.02], [-6.076, 3.079, -1.02], [-3.038, 3.079, -1.02], [0.0, 5.69, -0.913], [-9.115, 5.69, -0.913], [-6.076, 5.69, -0.913], [-3.038, 5.69, -0.913], [-1.519, 4.504, 0.913], [-10.634, 4.504, 0.913], [-7.596, 4.504, 0.913], [-4.557, 4.504, 0.913], [-1.519, 1.308, 1.02], [-10.634, 1.308, 1.02], [-7.596, 1.308, 1.02], [-4.557, 1.308, 1.02], [0.0, 0.099, 1.087], [-9.115, 0.099, 1.087], [-6.076, 0.099, 1.087], [-3.038, 0.099, 1.087], [-1.519, 2.918, 1.897], [-10.634, 2.918, 1.897], [-7.596, 2.918, 1.897], [-4.557, 2.918, 1.897], [0.0, 2.961, 2.931], [-9.115, 2.961, 2.931], [-6.076, 2.961, 2.931], [-3.038, 2.961, 2.931], [0.0, 5.772, 3.02], [-9.115, 5.772, 3.02], [-6.076, 5.772, 3.02], [-3.038, 5.772, 3.02], [-10.634, 0.006, 4.054], [-7.596, 0.006, 4.054], [-4.557, 0.006, 4.054], [-1.519, 0.006, 4.054], [0.0, 2.826, 4.864], [-9.115, 2.826, 4.864], [-6.076, 2.826, 4.864], [-3.038, 2.826, 4.864], [-10.634, 1.616, 4.931], [-7.596, 1.616, 4.931], [-4.557, 1.616, 4.931], [-1.519, 1.616, 4.931], [-10.639, 4.229, 5.04], [-7.598, 4.227, 5.029], [-4.553, 4.228, 5.033], [-1.513, 4.23, 5.044], [-6.076, 3.053, 6.856], [-9.116, 3.048, 6.866], [-3.039, 3.042, 6.872], [-12.148, 3.037, 6.887], [-6.069, 5.676, 6.943], [-9.122, 5.668, 6.96], [-3.031, 5.68, 6.969], [0.001, 5.677, 7.0], [-7.593, 4.469, 7.002], [-4.542, 4.464, 7.022], [-10.646, 4.455, 7.038], [-1.518, 4.459, 7.045], [-6.062, 1.47, 7.842], [-9.127, 1.465, 7.853], [-3.024, 1.465, 7.899], [-0.011, 1.467, 7.928], [-7.591, 1.487, 8.882], [-4.568, 1.491, 8.914], [-7.581, 4.353, 8.915], [-10.612, 1.486, 8.944], [-4.556, 4.342, 8.942], [-1.528, 1.487, 8.965], [-1.528, 4.319, 8.962], [-10.625, 4.325, 8.97], [-6.073, 4.415, 9.939], [-9.086, 4.387, 9.948], [-0.011, 4.338, 9.994], [-3.043, 4.343, 10.005], [-7.592, 1.37, 10.797], [-4.49, 1.398, 10.869], [-10.698, 1.36, 10.893], [-6.104, 2.833, 10.941], [-0.012, 0.105, 10.951], [-1.544, 1.398, 10.986], [-12.142, 2.779, 10.982], [-3.061, 0.113, 10.94], [-9.075, 0.118, 10.962], [-6.085, 0.149, 10.96], [-8.976, 2.857, 10.992], [-3.097, 2.819, 11.022], [-10.384, 1.582, 12.736], [-4.68, 1.584, 12.806], [-6.052, 2.993, 12.833], [-1.724, 1.567, 12.86], [-8.956, 2.89, 12.938], [-7.534, 1.584, 12.988], [-7.493, 4.182, 13.246], [-12.109, 2.953, 13.338], [-3.122, 2.809, 13.441], [-6.016, 5.82, 13.691], [-9.285, 5.776, 13.672], [-4.682, 4.051, 13.648], [-2.75, 0.087, 14.146], [-1.787, 3.97, 14.147], [-10.04, 3.778, 14.152], [-3.398, 2.031, 15.15], [-11.804, 0.749, 15.865], [-5.154, 2.899, 16.094], [-1.719, 3.013, 16.244], [-9.883, 3.174, 16.275], [-5.558, 0.073, 17.301], [-9.75, 0.156, 17.518], [-1.531, 0.074, 17.64], [-7.638, 1.633, 17.887], [-3.569, 1.518, 18.294], [-11.703, 1.642, 18.339], [-11.694, 4.48, 19.409], [-7.619, 4.438, 19.187], [-3.599, 4.417, 19.332], [-9.6, 1.324, 20.516], [-5.658, 1.279, 20.399], [-1.6, 1.302, 20.595], [-9.639, 4.143, 21.733], [-5.634, 4.133, 21.669], [-1.568, 4.16, 21.749], [-11.68, 5.639, 22.381], [-7.62, 5.637, 22.336], [-3.615, 5.59, 22.383], [-11.69, 2.661, 23.613], [-7.622, 2.649, 23.587], [-3.606, 2.669, 23.523], [-9.657, 5.3, 24.728], [-5.557, 5.305, 24.742], [-1.637, 5.305, 24.757]]}}], "notes_on_the_results": {"notes": ["in cells 1, 2 and 3 one or more of the contact's atoms have at least four O neighbours, as in their oxide, which the mixed layer's thickness can miss; the barrier is that of this reacted interface", "in cells 2 and 3 the two interfaces together hold much more O than the semiconductor's formula gives, as the search could add and remove atoms; a real contact with less O to draw on could have another barrier", "at electron barriers under 0.31 eV the Fermi level is inside r²SCAN's own conduction band, whose electrons may hold the barrier up", "in 2 of its 3 cells the two crystals have mixed, so the interface isn't abrupt: the barrier there is that of the mixed layer found, and not of the contact's own crystal and face, and the interface energy includes the heat of that reaction, as far as this thin cell and short search let it go", "the search could add or remove atoms at the chemical potentials given, as if from a reservoir, and the interface energy includes what that gained; had the two crystals been their only source, with pure elements left over, the same cells would give −0.60 J/m², or less if those elements reacted in turn", "the valence edge is the highest level on the k-mesh, without spin–orbit coupling, so the gap and the hole barrier may be a little over this method's converged values"]}, "run_times": ["structure search with the learned potential PET-MAD, 8 runs (205 to 228 atoms): 676 to 1,283 s each on 16 vCPUs (AMD EPYC, Intel Xeon).", "r²SCAN relaxation, 3 runs (225 to 228 atoms): 395 to 1,117 s each on 16 vCPUs (AMD EPYC).", "r²SCAN single point (228 atoms): 766 s on 16 vCPUs (AMD EPYC).", "r²SCAN single point, 2 runs (225 to 228 atoms): 126 to 290 s each on 60 vCPUs (AMD EPYC)."]}